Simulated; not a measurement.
{"formula": "NbW3Te6Se2", "space_group": "Pmm2", "property": "Bader charges", "method": {"name": "r²SCAN+rVV10, with Bader's analysis of the density", "program": "our DFT code", "known_error": "In our tests on over 100 crystals, our DFT code's and VASP's mean charges of an element differed by 0.01 e in the median, and by about 0.3 e at most, in perchlorates, where our DFT code's match a calculation with all the electrons."}, "notes": ["Sites are numbered by element in the order of the structure's list, and are given only where an element's atoms differ by 0.05 e or more.", "A Bader charge is not an oxidation state: in a salt it's usually smaller, and in an alloy it also counts how the atoms share the space.", "Our own script averages the atoms' charges, and gives any maximum of the density on a bond between two like atoms of a non-metal or metalloid to those atoms.", "Electrons between the atoms, as in an electride, count as an atom's unless the density has a maximum there.", "The values leave out spin–orbit coupling."], "values": {"mean_charges_e": {"Nb": 1.3, "W": 0.82, "Te": -0.39, "Se": -0.71}, "charges_of_unlike_sites_e": {"W1": 0.72, "W2": 1.02, "W3": 0.72, "Te1": -0.34, "Te2": -0.49, "Te3": -0.34}, "mean_basin_volumes_Å3": {"Nb": 14.4, "W": 16.6, "Te": 30.2, "Se": 26.2}}, "structure": {"cell": {"a": 3.52, "b": 13.845, "c": 6.104}, "sites": [["Nb", "1a", 0, 0, 0], ["W", "1b", 0, 0.5, 0.3052], ["W", "1c", 0.5, 0, 0.46], ["W", "1d", 0.5, 0.5, 0.8036], ["Te", "2g", 0, 0.3698, 0.9716], ["Te", "2h", 0.5, 0.1291, 0.8044], ["Te", "2h", 0.5, 0.3693, 0.4707], ["Se", "2g", 0, 0.12, 0.3199]], "relaxed_in": "r²SCAN+rVV10", "starting_structure": "a calculated one, made by putting other elements into a structure from the Materials Project or the Crystallography Open Database and relaxing it with the learned potential PET-OMat"}, "ground_state": {"method": "r²SCAN+rVV10", "program": "our DFT code", "energy_above_hull_meV_per_atom": 44, "magnetic_order": "none"}, "notes_on_the_results": {"notes": ["The remaining notes are on the crystal's structure and ground state.", "The ground state's Fermi level lies about 0.5 eV below a gap of about 0.8 eV, with 1 hole between them for every 12 atoms."]}, "run_times": {"this_property": ["Our DFT code, r²SCAN+rVV10 single point with Bader charges (12 atoms, 294 k-points): 34 s on 16 vCPUs (AMD EPYC)."]}}